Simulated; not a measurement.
{"conductor": "RuAl (CsCl type)", "space_group": "Pm-3m (221)", "shape": "a free-standing (111) film with both faces ending in Al", "atoms_in_the_bare_cut's_repeat": "Al7Ru6", "cover_on_the_upper_face": "F", "nominal_thickness_nm_at_r²SCAN's_lattice": 1.12, "series": ["The (111) films of RuAl (CsCl type) with both faces ending in Al, with F on the upper face", "Covers on the 1.12 nm (111) film of RuAl (CsCl type) with both faces ending in Al"], "about": "The ballistic conductance counts the channels that are open along the current, with the atoms at rest. It's the most that this perfect periodic structure could pass, with ideal contacts, and isn't a resistivity: a real line conducts far less once it's longer than a mean free path, and roughness can scatter its surface's states most.", "method": "Plane-wave PAW DFT in VASP, in r²SCAN, PBEsol and RPBE, at 450 eV, with the datasets F, Al and Ru_pv, about 13 Å of vacuum and no dipole correction. The structure is r²SCAN's, and in PBEsol and RPBE it's scaled evenly to that method's own bulk volume, without being relaxed again. The self-consistent run, which gives the work function, has a Gaussian smearing of 0.06 eV, and k-points that span 60 Å or more. In its fixed potential we took the bands and their slopes at 925 k-points in r²SCAN, on a mesh that is 2 times as fine near the Fermi level. Our own script then continued each level linearly across its cell of that mesh, found the chemical potential at 300 K, and averaged the number of open channels over the electrons' energies. The bulk's values are calculated likewise, along the same direction. The nominal thickness is that of a layer that holds the conductor's atoms at the bulk's mean volume for an atom. The adsorption energy is over the bare film and half of a molecule of F2, at 0 K and with no zero-point energy, so a negative one binds. 1 fΩ m² is 10⁻¹⁵ Ω m², and one quantum is 77.5 µS.", "structure_found_by": "It's a flat cut through the crystal. It keeps r²SCAN's bulk lattice along its plane, in the shortest repeat. PBEsol relaxed all its atoms, both as cut and from a shaken start with no symmetry. The shaken one ended no lower, to within 6 meV, so r²SCAN then relaxed the other. Longer repeats and other packings weren't searched, so it needn't be the lowest form, and a real film might reconstruct or break up. One F atom in each repeat was then set on the upper face at 6 places in turn, and the whole film was shaken and relaxed in PBEsol. Those ended up to 0.11 eV apart, and r²SCAN relaxed the lowest, in any symmetry that it nearly had and that cost it no energy. It did the same for the next that was over 0.02 eV higher, and this is the lower of the two. Other coverages, other orders and starts beneath the face weren't tried. The cover has one atom in each repeat of the bare film, or 6.5 per nm². It's perfectly ordered, so it changes the bands but scatters nothing. Its atoms lie 4.2 Å apart, in rows that are 3.7 Å apart and run at 0° to [10-1] and 90° to [1-21]. r²SCAN's relaxation has 0.1 eV of smearing, and k-points that span 40 Å or more. With those it also tried a start with parallel moments and one with mixed signs. No moment of 0.1 μB stayed that lowers the cell by 3 meV, so the final runs start with no spin.", "tests": "Our sums gave free electrons' exact conductance within 1% in one, two and three dimensions, but they can miscount at a node or a small gap, usually upwards, unless the mesh there is very fine. Several metals' bulk conductances are within about 1% of those that a second code, our DFT code, gave by another method, and CoSi's and CuAl2's within 3%. A finer mesh moved most tested bulks' by at most about 1%. In seven films, of Cu, Ru, Mo, NiAl, MoP, CoSi and NbAs, a cutoff of 600 eV, 5 Å more vacuum, denser k-points or a finer mesh for the bands moved r²SCAN's conductance by at most 1.1%, its excess energy by 0.4% and its work function by 0.03 eV (0.7%). ", "lab_check": "The conductance hasn't been checked against measurements. The work functions missed our check, on 24 clean faces of ten elements, in films of 1.5 nm or more, against Derry, Kern and Worth's recommended values (as arXiv:1902.07811 quotes them). On average r²SCAN's were 0.28 eV (5.9%) off, PBEsol's 0.20 eV (4.2%) and RPBE's 0.41 eV (8.7%), mostly too low, where our mark was 5%. Their changes between faces were 38 to 43% off, against a mark of 35%, though about 89% had the right sign.", "results": {"r²SCAN": {"ballistic_conductance_along": {"[10-1]": {"in_quanta_of_2e2_over_h_per_nm_of_width": 10.6, "per_area_of_the_cross_section_per_fOhm_m2": 0.734, "the_bulk's_per_fOhm_m2": 1.36, "over_the_bulk's": 0.539, "over_the_bare_film's": 1.02, "quanta_with_the_chemical_potential_shifted_by_eV": {"-0.2": 12.2, "-0.1": 11.7, "+0.1": 9.46, "+0.2": 8.72}, "conductivity_over_the_bulk's_if_all_states_had_one_lifetime": 0.251}, "[1-21]": {"in_quanta_of_2e2_over_h_per_nm_of_width": 11.1, "per_area_of_the_cross_section_per_fOhm_m2": 0.766, "the_bulk's_per_fOhm_m2": 1.37, "over_the_bulk's": 0.56, "over_the_bare_film's": 1.09, "quanta_with_the_chemical_potential_shifted_by_eV": {"-0.2": 12.4, "-0.1": 11.9, "+0.1": 10.1, "+0.2": 9.08}, "conductivity_over_the_bulk's_if_all_states_had_one_lifetime": 0.284}}, "density_of_states_at_the_chemical_potential_per_eV_and_atom_of_the_conductor": 0.906, "the_bulk's_density_of_states": 0.773, "mean_of_the_two_faces'_work_functions_eV": 5.04, "adsorption_energy_eV_per_atom": -4.29}, "PBEsol": {"lengths_scaled_by": 0.9978, "ballistic_conductance_along": {"[10-1]": {"in_quanta_of_2e2_over_h_per_nm_of_width": 10.7, "per_area_of_the_cross_section_per_fOhm_m2": 0.74, "the_bulk's_per_fOhm_m2": 1.37, "over_the_bulk's": 0.54, "over_the_bare_film's": 1.02, "quanta_with_the_chemical_potential_shifted_by_eV": {"-0.2": 12.1, "-0.1": 11.5, "+0.1": 9.65, "+0.2": 8.28}, "conductivity_over_the_bulk's_if_all_states_had_one_lifetime": 0.248}, "[1-21]": {"in_quanta_of_2e2_over_h_per_nm_of_width": 11.1, "per_area_of_the_cross_section_per_fOhm_m2": 0.767, "the_bulk's_per_fOhm_m2": 1.37, "over_the_bulk's": 0.558, "over_the_bare_film's": 1.08, "quanta_with_the_chemical_potential_shifted_by_eV": {"-0.2": 12.3, "-0.1": 11.7, "+0.1": 10.2, "+0.2": 8.58}, "conductivity_over_the_bulk's_if_all_states_had_one_lifetime": 0.277}}, "density_of_states_at_the_chemical_potential_per_eV_and_atom_of_the_conductor": 0.948, "the_bulk's_density_of_states": 0.794, "mean_of_the_two_faces'_work_functions_eV": 5.03, "adsorption_energy_eV_per_atom": -4.03}, "RPBE": {"lengths_scaled_by": 1.0125, "ballistic_conductance_along": {"[10-1]": {"in_quanta_of_2e2_over_h_per_nm_of_width": 10.5, "per_area_of_the_cross_section_per_fOhm_m2": 0.717, "the_bulk's_per_fOhm_m2": 1.33, "over_the_bulk's": 0.54, "over_the_bare_film's": 1.02, "quanta_with_the_chemical_potential_shifted_by_eV": {"-0.2": 12.1, "-0.1": 11.5, "+0.1": 9.35, "+0.2": 8.14}, "conductivity_over_the_bulk's_if_all_states_had_one_lifetime": 0.251}, "[1-21]": {"in_quanta_of_2e2_over_h_per_nm_of_width": 10.9, "per_area_of_the_cross_section_per_fOhm_m2": 0.747, "the_bulk's_per_fOhm_m2": 1.33, "over_the_bulk's": 0.561, "over_the_bare_film's": 1.09, "quanta_with_the_chemical_potential_shifted_by_eV": {"-0.2": 12.3, "-0.1": 11.6, "+0.1": 9.87, "+0.2": 8.36}, "conductivity_over_the_bulk's_if_all_states_had_one_lifetime": 0.283}}, "density_of_states_at_the_chemical_potential_per_eV_and_atom_of_the_conductor": 1.0, "the_bulk's_density_of_states": 0.855, "mean_of_the_two_faces'_work_functions_eV": 4.9, "adsorption_energy_eV_per_atom": -3.83}}, "agreement_on_the_conductance_per_area": {"[10-1]": {"range_across_methods_as_percent_of_their_mean": 3, "it_is": "below the bulk's in every method"}, "[1-21]": {"range_across_methods_as_percent_of_their_mean": 3, "it_is": "below the bulk's in every method"}}, "inside_the_film": {"about": "In r²SCAN. The shares of the conductance along [10-1] weigh each state by its projections on the atoms' spheres, which favour d orbitals.", "layers": 13, "spacings_of_the_top_layers_in_the_bulk_and_here_A": [[0.861, 0.747], [0.861, 0.928], [0.861, 0.804]], "the_cover": {"atoms_per_nm2": 6.5, "height_over_the_conductor's_highest_atom_A": 1.22, "bonds_within_1.25_times_its_shortest_A": {"Al": [1.71]}, "percent_of_the_conductance": 0.7}, "percent_of_the_conductance_by_layer_from_the_top": [["Al", 1.0], ["Ru", 17.9], ["Al", 0.8], ["Ru", 14.3], ["Al", 0.3], ["Ru", 14.6], ["Al", 0.3], ["Ru", 15.8], ["Al", 0.5], ["Ru", 14.4], ["Al", 0.6], ["Ru", 16.8], ["Al", 1.9]]}, "structure_in_r²SCAN": {"repeat_A": [[4.2186, 0.0, 0.0], [2.1093, 3.6534, 0.0]], "currents'_directions": {"[10-1]": [1.0, 0.0, 0.0], "[1-21]": [0.0, -1.0, 0.0]}, "atoms_A": [["Al", -0.079, -0.044, 7.628], ["Ru", 2.028, 1.172, 8.282], ["Al", 4.136, 2.389, 9.203], ["Ru", -0.087, -0.049, 10.074], ["Al", 2.025, 1.171, 10.897], ["Ru", 4.134, 2.388, 11.757], ["Al", -0.09, -0.051, 12.65], ["Ru", 2.019, 1.167, 13.49], ["Al", 4.126, 2.383, 14.353], ["Ru", -0.087, -0.049, 15.228], ["Al", 2.041, 1.18, 16.033], ["Ru", 4.113, 2.376, 16.96], ["Al", -0.026, -0.014, 17.707], ["F", 5.263, 3.04, 18.932]]}, "run_times": ["r²SCAN relaxation of a bulk crystal, in VASP, 3 runs (1 to 2 atoms): 12 to 28 s each on 16 vCPUs (AMD EPYC).", "r²SCAN bands of a bulk crystal, in VASP (2 atoms): 431 s on 16 vCPUs (Intel Xeon).", "PBEsol relaxation of a bulk crystal, in VASP, 4 runs (1 to 2 atoms): 6 to 12 s each on 16 vCPUs (AMD EPYC, Intel Xeon).", "PBEsol bands of a bulk crystal, in VASP (2 atoms): 132 s on 16 vCPUs (Intel Xeon).", "RPBE relaxation of a bulk crystal, in VASP, 4 runs (1 to 2 atoms): 6 to 16 s each on 16 vCPUs (AMD EPYC).", "RPBE bands of a bulk crystal, in VASP (2 atoms): 176 s on 16 vCPUs (Intel Xeon).", "PBEsol relaxation of a film, in VASP, 10 runs (13 to 14 atoms): 89 to 2,601 s each on 16 vCPUs (AMD EPYC, Intel Xeon).", "r²SCAN relaxation of a film, in VASP, 3 runs (13 to 14 atoms): 312 to 1,018 s each on 16 vCPUs (AMD EPYC).", "r²SCAN single point of a film, in VASP, 7 runs (13 to 14 atoms): 347 to 1,209 s each on 16 vCPUs (AMD EPYC, Intel Xeon).", "r²SCAN bands of a film, in VASP, 2 runs (13 to 14 atoms): 5,372 to 8,557 s each on 16 vCPUs (AMD EPYC, Intel Xeon).", "r²SCAN single point of a bulk crystal, in VASP, 2 runs (1 to 2 atoms): 20 to 91 s each on 16 vCPUs (AMD EPYC).", "PBEsol bands of a film, in VASP, 2 runs (13 to 14 atoms): 1,434 to 6,100 s each on 16 vCPUs (AMD EPYC).", "PBEsol single point of a bulk crystal, in VASP, 2 runs (1 to 2 atoms): 5 to 25 s each on 16 vCPUs (AMD EPYC, Intel Xeon).", "RPBE bands of a film, in VASP, 2 runs (13 to 14 atoms): 1,732 to 4,674 s each on 16 vCPUs (AMD EPYC, Intel Xeon).", "RPBE single point of a bulk crystal, in VASP, 2 runs (1 to 2 atoms): 37 to 47 s each on 16 vCPUs (AMD EPYC).", "PBEsol relaxation of a film, in VASP, which ended unfinished (14 atoms): 2,617 s on 16 vCPUs (Intel Xeon).", "r²SCAN relaxation of a molecule, in VASP, 2 runs (2 atoms): 22 to 31 s each on 16 vCPUs (AMD EPYC).", "r²SCAN single point of a molecule, in VASP (2 atoms): 42 s on 16 vCPUs (AMD EPYC).", "PBEsol single point of a film, in VASP (13 atoms): 122 s on 16 vCPUs (Intel Xeon).", "PBEsol relaxation of a molecule, in VASP, 2 runs (2 atoms): 6 to 47 s each on 16 vCPUs (AMD EPYC).", "PBEsol single point of a molecule, in VASP (2 atoms): 12 s on 16 vCPUs (AMD EPYC).", "RPBE single point of a film, in VASP (13 atoms): 140 s on 16 vCPUs (AMD EPYC).", "RPBE relaxation of a molecule, in VASP, 2 runs (2 atoms): 8 to 17 s each on 16 vCPUs (AMD EPYC).", "RPBE single point of a molecule, in VASP (2 atoms): 12 s on 16 vCPUs (AMD EPYC)."]}